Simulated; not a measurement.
{"formula": "InVO4", "space_group": "Cmcm", "property": "an insulator's quasiparticle gap, with spin–orbit coupling", "method": {"name": "G₀W₀ with spin–orbit coupling, starting from the crystal as relaxed in r²SCAN", "program": "dft", "run_in": "G₀W₀ with spin–orbit coupling", "as_run": ["G₀W₀ from r²SCAN, by the DFT code, on the structure that r²SCAN relaxed in the DFT code, with the screening's full dependence on frequency and without phonons. Each band edge is then moved as spin–orbit coupling moves it in r²SCAN."], "by_quantity": ["band gap, least direct gap: G₀W₀ from r²SCAN, plus r²SCAN's shift by spin–orbit coupling"], "in_general": "One step of many-body perturbation theory corrects the band edges, usually r²SCAN's. With elements beyond Ni, each then moves as spin–orbit coupling moves it in r²SCAN. Excitons and phonons are left out. On 23 heavy-atom crystals it missed measured gaps by 0.2 eV on average and 0.9 at worst, mostly too wide. Beyond those, CsF's was 0.8 too narrow. Those tests extrapolated the basis, where this calculation takes the DFT code's correction for it, and their errors needn't hold where compact d or f levels form a band edge. The DFT code calculates the quasiparticle levels, and r²SCAN's with and without the coupling. Our own scripts extrapolate the first in k-points, apply the DFT code's correction for the incomplete basis, interpolate them onto the crystal's denser bands, and add the coupling's effect.", "caveats": ["No parameter was fitted to measurement, but r²SCAN is G₀W₀'s usual start here because it came nearest to measured gaps in tests, which may have included this crystal."]}, "notes": ["G₀W₀ from r²SCAN, by the DFT code, on the structure that r²SCAN relaxed in the DFT code, with the screening's full dependence on frequency and without phonons. Each band edge is then moved as spin–orbit coupling moves it in r²SCAN."], "caution": "Some of these results are doubtful; see the notes after them.", "structure": {"cell": {"a": 5.745, "b": 8.523, "c": 6.645}, "sites": [["In", "4a", 0, 0, 0], ["V", "4c", 0, 0.3599, 0.25], ["O", "8f", 0, 0.248, 0.0458], ["O", "8g", 0.2431, 0.9752, 0.25]], "relaxed_in": "r²SCAN", "starting_structure": "a measured one from the Crystallography Open Database"}, "values": {"band_gap_by_G₀W₀_plus_r²SCAN's_shift_by_spin–orbit_coupling_in_eV": 5.18, "least_direct_gap_by_G₀W₀_plus_r²SCAN's_shift_by_spin–orbit_coupling_in_eV": 5.18, "excess_of_the_least_direct_gap_over_the_band_gap_by_G₀W₀_plus_r²SCAN's_shift_by_spin–orbit_coupling_in_eV": 0}, "notes_on_the_results": {"notes": ["Band gap in G₀W₀, with spin–orbit coupling: 5.18 eV, direct, at the zone-boundary point k = (0, 1, 0). Other k-points, in another valley or along a flat band, lie so near an edge in energy that whether the gap is direct is too close to tell. Taken at face value, the valence band is 0.03 eV lower at Γ than at the zone-boundary point k = (0, 1, 0). Here k is in the reciprocal axes of the conventional cell. Without the coupling the band gap is 5.18 eV. The steps and the error that follow are of that gap.", "In r²SCAN, G₀W₀'s two edge states lie 3.60 eV apart. With bare exact exchange in place of r²SCAN's exchange and correlation they would lie 15.0 eV apart, so screening takes back 9.8 eV. The quasiparticles' weights Z are 0.75 at the top and 0.76 at the bottom.", "Convergence: 64 k-points, with the screening and the empty bands cut off at 100 eV, give an unconverged 5.36 eV between the final edge states. Extrapolating the mesh, from 32 and 64 points, changes that by −0.01 eV. The DFT code's own correction for the incomplete basis, taken from two further runs on that finer mesh, one without it and one with it and with the program's own choice of bands and screening cutoff, changes those states' separation by −0.17 eV. The numerical error is about ±0.25 eV, mostly from the basis. That error's share from the basis isn't measured for this crystal, but is taken as 40% of the correction, and at least 0.25 eV.", "The compact d levels of V converge very slowly with the basis in GW, so where they form a band edge, the gap rests on the DFT code's correction for that basis, and may be off by a few tenths of an eV. But its accuracy isn't established for V, where the error may be larger."], "on_the_method": {"caveats": ["The compact d levels of V converge very slowly with the basis in GW, so where they form a band edge, the gap rests on the DFT code's correction for that basis, and may be off by a few tenths of an eV. But its accuracy isn't established for V, where the error may be larger.", "The numerical error is about ±0.25 eV, mostly from the basis. That error's share from the basis isn't measured for this crystal, but is taken as 40% of the correction, and at least 0.25 eV."], "uncertainty_of_the_calculation": {"band gap": "0.25 eV"}}}, "run_times": {"this_calculation": ["G₀W₀@r²SCAN quasiparticle energies with their ground state (12 atoms, 32 k-points, 419 bands, 100 eV screening cutoff): 11 min on 4 vCPUs (Intel Xeon).", "G₀W₀@r²SCAN quasiparticle energies with their ground state (12 atoms, 64 k-points, 419 bands, 100 eV screening cutoff): 12 min on 16 vCPUs (Intel Xeon).", "G₀W₀@r²SCAN quasiparticle energies without the basis correction, with their ground state (12 atoms, 64 k-points, 419 bands, 100 eV screening cutoff): 3.6 min on 4 vCPUs (Intel Xeon).", "G₀W₀@r²SCAN quasiparticle energies with the basis correction, with their ground state (12 atoms, 64 k-points, 290 bands, 100 eV screening cutoff): 93 s on 4 vCPUs (Intel Xeon).", "r²SCAN single point with band energies (12 atoms, 60 k-points, bands at 12 k-points): 10 s on 4 vCPUs (Intel Xeon).", "r²SCAN+SOC single point with band energies (12 atoms, 60 k-points, with a search for the band edges over many further k-points): 78 s on 16 vCPUs (AMD EPYC).", "Together these used 4.6 vCPU-hours."]}}